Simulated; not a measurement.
{"formula": "SrMg10Pd2", "space_group": "Fmmm", "property": "plasma frequency and Fermi velocity", "method": {"name": "r²SCAN", "program": "The DFT code and BoltzTraP2 26.3.1", "known_error": "In our tests on 28 metals, its plasma frequencies missed the measured ones by 13% in the median and were mostly too high, most of all in the magnets Fe and FeSn, at 1.7 and 2.6 times the measured."}, "notes": ["BoltzTraP2 interpolated the bands from 6768 irreducible k-points. The sums over the Fermi surface are at 300 K, without spin–orbit coupling. The plasma frequency is Drude's, unscreened. All electrons are taken to have one mean free path λ, which isn't calculated. Correlations that make electrons heavier are left out."], "values": {"plasma_frequency_eV": 4.64, "rms_fermi_velocity_1e5_m_per_s": 6.49, "resistivity_times_mean_free_path_1e-16_ohm_m2": 16.2, "lowest_plasma_frequency_eV": 4.39, "highest_plasma_frequency_eV": 4.91, "resistivity_times_mean_free_path_along_best_axis_1e-16_ohm_m2": 14.6, "resistivity_times_mean_free_path_along_worst_axis_1e-16_ohm_m2": 18.0}, "structure": {"cell": {"a": 5.767, "b": 13.806, "c": 14.607}, "sites": [["Sr", "4a", 0, 0, 0], ["Mg", "8e", 0.25, 0.25, 0], ["Mg", "16m", 0, 0.1048, 0.3792], ["Mg", "16m", 0, 0.1601, 0.1826], ["Pd", "8d", 0.25, 0, 0.25]], "relaxed_in": "r²SCAN", "starting_structure": "a calculated one from the Alexandria database"}, "ground_state": {"method": "r²SCAN", "program": "dft", "energy_above_hull_meV_per_atom": 48, "magnetic_order": "none"}, "notes_on_the_results": {"notes": ["The plasma frequency is 4.91 eV along b, 4.59 along c and 4.39 along a, with a root mean square of 4.64. On their own k-mesh, these sums have 0.44 states per eV and atom at the Fermi level.", "The resistivity times λ is 14.6 × 10⁻¹⁶ Ω m² along b, 16.4 along c and 18.0 along a, with a harmonic mean of 16.2."]}, "run_times": {"this_property": ["r²SCAN single point with band energies, 16 runs (13 atoms, 160 k-points): from 11 s (bands at 57 k-points) to 94 s (bands at 1,354 k-points) on 16 vCPUs, summing to 8.9 min.", "BoltzTraP2, band interpolation and Boltzmann transport, 5 runs (13 atoms, 8 bands): from 4 s (57 irreducible k-points) to 56 s (2,385 irreducible k-points) on 4 vCPUs (AMD EPYC), summing to 85 s.", "BoltzTraP2, band interpolation and Boltzmann transport (13 atoms, 8 bands, 6,768 irreducible k-points): 2.5 min on 32 vCPUs (AMD EPYC).", "Together these used 3.8 vCPU-hours."]}}